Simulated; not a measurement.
{"formula": "Ca2BiO2(AsO4)", "space_group": "Cmc2_1", "property": "vacancy", "of": {"defect": "Ca vacancy", "charge": 0}, "method": {"name": "r²SCAN supercell, relaxed in a fixed cell", "program": "dft", "known_error": "In 25 pure metals the vacancy's energy was 0.3 eV from the measured one on average and up to 1.1 eV off, and five vacancies other than O's in compounds with a gap were 0.2 to 1.1 eV too low; no alloy or metallic compound was checked, and of magnetic compounds only two oxides, whose O vacancies were 0.3 and 0.9 eV too high."}, "notes": ["It is in a supercell of 80 atoms that repeats every 10.5 Å.", "In the compound the chemical potential of Ca is at most its element's, and wherever it is lower, the vacancy costs less by as much.", "Only the neutral defect was calculated, though in a crystal with a gap a charged one may cost less.", "The values leave out spin–orbit coupling.", "The remaining notes are on the crystal's structure and ground state.", "With spin–orbit coupling a gap in r²SCAN is usually too narrow, so it needn't be nearer the real one than the gap without."], "caution": "Some of these results are doubtful; see the notes after them.", "values": {"formation_energy_with_its_atom_put_in_its_element_eV": 9.54, "element_as": "fcc Ca (space group Fm-3m)", "change_of_net_moment_muB": 0.0}, "structure": {"cell": {"a": 8.872, "b": 11.927, "c": 5.553}, "sites": [["Ca", "8b", 0.1973, 0.1061, 0], ["Bi", "4a", 0, 0.4099, 0.0096], ["As", "4a", 0, 0.1821, 0.4561], ["O", "4a", 0, 0.0522, 0.3276], ["O", "4a", 0, 0.1823, 0.7599], ["O", "8b", 0.1523, 0.4977, 0.7498], ["O", "8b", 0.1566, 0.2447, 0.344]], "relaxed_in": "r²SCAN", "starting_structure": "a measured one from the Crystallography Open Database"}, "ground_state": {"method": "r²SCAN", "program": "dft", "energy_above_hull_meV_per_atom": 0, "magnetic_order": "none"}, "notes_on_the_results": {"notes": ["With no atom moved, it would take 11.26 eV in a run without spin, and perhaps far less with spin.", "Relaxing moves the nearest atoms: 6 O by between 0.53 Å inwards and 0.24 Å outwards. That counts only the distance from the site, and the whole move is up to 1.34 Å. The distances that shorten by 0.4 Å or more, to under 3.6 Å, are 1 O–O from 2.78 to 1.47 Å, 1 Bi–O from 3.04 to 2.59 Å, 1 Ca–O from 4.56 to 3.45 Å, 1 Bi–O from 4.45 to 3.17 Å, 1 Bi–O from 3.68 to 3.23 Å, 1 O–O from 3.87 to 3.02 Å and 1 more, which may include new bonds.", "The crystal's gap in r²SCAN is 3.80 eV, and the vacancy leaves no level deep in it, and no free electrons or holes. Its empty levels lie down to about 0.2 eV under the conduction band.", "A learned potential (PET-OMat) gave DFT its first guess. It also pushed the atoms around this vacancy to look for other minima, and the lowest that it reached in that way led DFT to the same energy as another starting structure. Four further starting structures for DFT had a new bond between two of the vacancy's anions. One of those gave the lowest form. Also relaxed: the same site from its first guess, 0.19 eV higher (its largest move is O's 0.43 Å).", "The remaining notes are on the crystal's structure and ground state.", "Without spin–orbit coupling, a wide gap in r²SCAN of an oxide of Bi is typically within about 10% of the measured edge of absorption."]}, "run_times": {"this_property": ["The learned potential PET-OMat, relaxations of a supercell with a vacancy (79 atoms, 1 defect position): 2.7 min on 16 vCPUs (AMD EPYC).", "r²SCAN relaxation in a fixed cell, 14 runs (8 k-points): from 41 s (80 atoms, 6 steps) to 4.4 min (79 atoms, spin-polarised, 14 steps) on 16 vCPUs (AMD EPYC), summing to 31 min.", "r²SCAN single point, 27 runs (79 atoms): from 26 s (8 k-points) to 79 s (8 k-points, spin-polarised) on 16 vCPUs (AMD EPYC), summing to 25 min.", "r²SCAN single point, 2 runs (20 atoms): 13 s (32 k-points) and 19 s (64 k-points) on 4 vCPUs (AMD EPYC).", "Together these used 16 vCPU-hours.", "Its runs, timed or not, include those on the perfect crystal, but not any shared ones behind its element's energy."]}}